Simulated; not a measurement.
{"property": "adsorption energy", "adsorbate": "HNMe2", "adsorbate_name": "dimethylamine", "adsorbate_formula": "C2H7N", "surface": "bare Ir(111)", "series": ["Adsorption of ammonia and the methylamines on bare Ir(111), changing the number of methyl groups", "Adsorption of the secondary amines on bare Ir(111), changing the alkyl groups", "Adsorption of HNMe2 on the close-packed faces of bare metals, changing the metal"], "definition": "The energy of the slab with one adsorbate, less those of the relaxed clean slab and the free adsorbate, so that a negative one means binding. It has no zero-point, thermal or spin–orbit term.", "method": "Plane-wave PAW DFT, with a dipole correction and Gaussian smearing of 0.2 eV, extrapolated to none. r²SCAN+rVV10 relaxed the slabs at a cutoff of 570 eV with a shifted 2×2 mesh, and their energies are single points with a shifted 3×3 mesh. rev-vdW-DF2 and vdW-DF2 each relaxed the lowest structure and its references again, with no search of its own (so a looser form may be lower in it) and with the slab scaled to its own lattice, at 510 eV (570 for vdW-DF2). The free adsorbate is in a box, at Γ with 0.01 eV of smearing, relaxed from a conformer that the learned potential OrbMol chose. The DFT code's cutoffs are the middle of a smooth edge, and its single points have its search for lower electronic states. The slab's runs have no spin.", "slab": "The slab was cut from the bulk crystal, with 4 atomic layers. The lowest 2 are held at the bulk's places. Its cell has 64 Ir, and one adsorbate on one side, which is 0.98 per nm².", "search": "The learned potential PET-MAD with D3 and another learned potential proposed poses from 240 starts and 48 further moves. DFT took a few steps in 7 trials, and went on to relax 3. The search was for the whole molecule, and didn't look for its reactions, whose products may lie much lower. Starts were put in contact, so a barrier may lie between the gas and a structure here.", "known_errors": "Against 16 measured energies of NH₃ and small organic molecules on Cu, Ag, Au and Pt, r²SCAN+rVV10 failed our check. It missed them by 0.22 eV on average (31% of their mean), always binding too strongly, and changes between like cases by 0.22 eV (42%). The other methods' errors in the energies were 11% in rev-vdW-DF2, 34% in vdW-DF2 and 55% in RPBE (4 cases). Against the RPA on its own structures, on Cu, Ru, Mo and TiN, r²SCAN+rVV10 bound molecules more strongly by 0.42 eV on average (44%, in 38 cases), and atoms and radicals by 0.45 eV (12%, in 17). rev-vdW-DF2 did so by 21% and 13%. In 70 random cases, two searches that were at least as thorough as this one differed by over 0.05 eV in five (by up to 1.2 eV, or about 50%), and in a sixth only one of them found a minimum with the molecule whole. So a lower structure is missed in a few per cent or more. In 25 cases, 1.3 to 2 times the area moved the energy by 0.02 eV on average (1%), and 0.19 at most. On ten metallic faces two more held layers moved CO's and O's energies by 0.06 eV on average (2%), and by 0.13 at most. ", "adsorption_energy_eV": {"r²SCAN+rVV10": -1.73, "rev-vdW-DF2": -1.51}, "log10_of_the_desorption_rate_per_s": {"about": "Only an estimate, which takes the binding energy for the barrier. Its prefactor of 1e16 per second is assumed, and could be off by two or three powers of ten. Each 0.1 eV of error in the energy is about another, and r²SCAN+rVV10 mostly binds too strongly, so the true rate is probably higher, and may lie outside the range. A reaction may come first.", "150 °C": {"r²SCAN+rVV10": -5, "range_over_the_functionals": [-5, 3]}, "300 °C": {"r²SCAN+rVV10": 1, "range_over_the_functionals": [1, 6]}}, "in_r²SCAN+rVV10": {"geometry": {"about": "A bond here is a distance within 0.4 Å of the sum of two covalent radii, or 0.3 Å with H.", "binding": "Its N is bonded to 1 Ir of the surface.", "bonds_to_the_surface": {"adsorbate N (which had bonds to 2 C and 1 H) to surface Ir": {"ang": [2.18], "bond_index_ICOBI": [0.39]}}, "height_of_its_lowest_N_over_the_outermost_Ir_ang": 2.29, "its_most_changed_bonds_free_and_adsorbed_ang": {"C–N": [[1.452, 1.478], [1.452, 1.477]]}, "angles_free_and_adsorbed_deg": {"at its bonded N": [[109.4, 109.4, 112.1], [107.8, 107.8, 109.6]]}, "largest_move_in_the_slab_but_for_H_ang": {"Ir": 0.11}, "shortest_distance_to_its_periodic_images_ang": 6.66}, "parts_of_the_energy_eV": {"straining_the_slab": 0.1, "straining_the_adsorbate": 0.05, "joining_the_two_in_those_shapes": -1.88}, "rVV10's_term_within_the_whole_eV": -0.43, "bader_charges_e": {"net_on_the_adsorbate's_atoms": 0.21, "at_its_closest_bonds_before_and_after": {"adsorbate N (which had bonds to 2 C and 1 H)": [-1.03, -1.01], "surface Ir": [-0.07, 0.12]}}, "dipole_of_the_free_adsorbate_debye": 0.97, "work_function_clean_and_covered_eV": [5.63, 4.36], "d_band_centre_of_the_clean_site_from_the_fermi_level_eV": {"Ir": -2.32}, "other_relaxed_structures": [{"binding": "2 of its H are each bonded to 1 Ir of the surface.", "closest_bonds": ["adsorbate H (which had bonds to 1 C) to surface Ir, 2.00 Å", "adsorbate H (which had bonds to 1 C) to surface Ir, 2.02 Å"], "energy_from_the_same_zero_eV": -0.86}], "structure": {"about": "In Å, from the slab's nearest atom, with z along the outward normal.", "cell_ang": [[10.844, 0.0, 0.0], [-5.422, 9.391, 0.0], [0.0, 0.0, 28.0]], "adsorbate": ["C 0.91 0.89 2.85", "N -0.11 0.06 2.18", "C -0.20 -1.26 2.85", "H 0.90 1.90 2.43", "H 0.70 0.94 3.92", "H 1.89 0.45 2.69", "H -1.01 0.52 2.28", "H -1.03 -1.82 2.43", "H -0.35 -1.11 3.92", "H 0.72 -1.81 2.67"], "nearest_atoms_of_the_slab": ["Ir 0.00 0.00 0.00", "Ir -1.38 -2.36 -0.13", "Ir 1.35 2.37 -0.13", "Ir 1.37 -2.36 -0.12", "Ir 2.73 0.00 -0.12", "Ir -2.74 0.00 -0.12", "Ir -1.37 2.37 -0.12", "Ir -0.01 4.70 -0.12", "Ir -0.01 -4.69 -0.12", "Ir -4.08 -2.35 -0.12"]}}, "as_the_other_functionals_relaxed_it": {"rev-vdW-DF2": {"lattice_longer_by_percent": 0.6, "bond_from_its_N_to_Ir_ang": 2.2}, "vdW-DF2": {"lattice_longer_by_percent": 4.0, "bond_from_its_N_to_Ir_ang": 2.3}}, "orbital_levels_from_the_vacuum_eV": {"about": "An empty level within 1.2 eV of the vacuum is left out.", "r²SCAN+rVV10": {"free_adsorbate": {"highest_filled": -5.28}}}, "runs_below": "They are those on the slab with its adsorbate, and any that ran out of memory. The references' had like inputs, and are left out with their warnings. The first steps were stopped after six on purpose, which the DFT code can call a failure.", "run_times": ["relaxations with a learned potential, and not DFT (74 atoms): 14 s on one shared H100.", "search for poses with the learned potential PET-MAD-S 1.6.0 and D3 (74 atoms): 810 s on 16 vCPUs (AMD EPYC).", "r²SCAN+rVV10 first steps from several poses in the DFT code, 2 runs (74 atoms): 940 to 973 s each on 8 vCPUs (AMD EPYC).", "r²SCAN+rVV10 relaxation, 3 runs (74 atoms): 111 to 241 s each on 8 vCPUs (AMD EPYC).", "r²SCAN+rVV10 single point, 2 runs (74 atoms): 454 to 918 s each on 8 vCPUs (AMD EPYC).", "rev-vdW-DF2 relaxation (74 atoms): 203 s on 8 vCPUs (AMD EPYC).", "rev-vdW-DF2 single point (74 atoms): 155 s on 8 vCPUs (AMD EPYC).", "vdW-DF2 relaxation (74 atoms): 958 s on 8 vCPUs (AMD EPYC).", "vdW-DF2 single point (74 atoms): 182 s on 8 vCPUs (AMD EPYC)."]}